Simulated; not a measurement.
{"formula": "Mg2Ag3Zn2", "space_group": "C2/m", "property": "electric field gradients and quadrupole couplings", "method": {"name": "r²SCAN", "program": "dft", "known_error": "In our tests on 74 crystals, 83 quadrupole couplings of various elements lay typically 10% from the measured ones, and within 25% four times in five, though small ones can be far off."}, "notes": ["The gradients are for atoms at rest. Vzz is the tensor's principal value of largest size. A coupling is the size of eQVzz/h, for the isotope's tabulated quadrupole moment Q (Stone, IAEA, INDC(NDS)-0833, 2021). A site's number counts its element's sites in the structure's order."], "caution": "Some of these results are doubtful; see the notes after them.", "structure": {"cell": {"a": 9.916, "b": 3.224, "c": 7.338, "beta": 94.08}, "sites": [["Mg", "4i", 0.4195, 0, 0.2927], ["Ag", "2a", 0, 0, 0], ["Ag", "4i", 0.1443, 0, 0.4053], ["Zn", "4i", 0.2961, 0, 0.8779]], "relaxed_in": "r²SCAN", "starting_structure": "a calculated one from the Alexandria database"}, "values": {"sites": {"Mg": {"Vzz_1e21_V_per_m2": 0.17, "asymmetry": 0.16, "isotope": "25Mg", "quadrupole_coupling_size_MHz": 0.816, "highest_NQR_line_MHz": 0.244}, "Ag1": {"Vzz_1e21_V_per_m2": 2.59, "asymmetry": 0.58}, "Ag2": {"Vzz_1e21_V_per_m2": 1.08, "asymmetry": 0.72}, "Zn": {"Vzz_1e21_V_per_m2": 0.66, "asymmetry": 0.86, "Vzz_axis": "along b", "isotope": "67Zn", "quadrupole_coupling_size_MHz": 1.95, "highest_NQR_line_MHz": 0.527}}}, "ground_state": {"method": "r²SCAN", "program": "dft", "energy_above_hull_meV_per_atom": 25, "magnetic_order": "none"}, "notes_on_the_results": {"notes": ["At Zn, a coarser mesh of k-points changes the gradient by 17%.", "At Mg, Ag1 and Ag2, a coarser mesh of k-points may change the gradient by up to a quarter, or by 0.04 × 10²¹ V/m² where it is small.", "Where the asymmetry is near 1, Vzz's sign and axis say little.", "The remaining notes are on the crystal's structure and ground state.", "The crystal's relaxation moved far from the starting structure."]}, "run_times": {"this_property": ["r²SCAN single point with electric field gradients, 2 runs (7 atoms): 17 s (1,764 k-points) and 26 s (3,456 k-points) on 16 vCPUs (AMD EPYC)."]}}